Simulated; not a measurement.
{"formula": "Y7PS5", "space_group": "C2/m", "property": "orbital make-up of the electronic states", "method": {"name": "r²SCAN, with Löwdin's projections of the states", "program": "our DFT code", "known_error": "In our tests on 61 crystals, our DFT code and VASP agreed within 0.05 eV on a centre and 1 point on a share nine times in ten, but another choice of orbitals often changes a share by 10 to 60% of itself, and typically moves a centre by 0.1 eV, or by 0.3 for an early metal's d and 0.7 for a metal's p."}, "notes": ["Our DFT code projects the states on free atoms' orbitals, made orthogonal by Löwdin's method, and our own script averages over energy, so counts and shares are approximate.", "A shell's centre is the mean energy of the middle 80% of its filled states, over all its element's atoms, and its marks are the means around their 10% and 90% points. Its count includes its share of the bonds, so a formally empty shell has one too.", "Energies are from the Fermi level, and states are counted down to −17 eV. A shell may have gaps between its marks, so its centre is a mean and needn't be a level. Weight in a distant band can pull a mark far out, and the centre too.", "Densities of states are of both spins, and are converged to about 5%, except beside narrow peaks and in dips. Those at the Fermi level are averaged over about 0.1 eV, so beside a steep edge they take in its tail.", "The rest of the states lies in shells that aren't named, such as most elements' outer s, or in no orbital, as between the atoms. Most metals' empty p shells aren't projected on, so their neighbours' counts and shares take in part of that weight.", "The d shell of Y is wide enough to take in part of the neighbours' states, so its weight in the filled states and at the Fermi level can be too high."], "structure": {"cell": {"a": 12.812, "b": 3.863, "c": 23.328, "beta": 91.86}, "sites": [["Y", "4i", 0.0796, 0, 0.3921], ["Y", "4i", 0.0985, 0, 0.1159], ["Y", "4i", 0.1836, 0, 0.8226], ["Y", "4i", 0.2, 0, 0.6805], ["Y", "4i", 0.3582, 0, 0.4625], ["Y", "4i", 0.366, 0, 0.0368], ["Y", "4i", 0.4612, 0, 0.7478], ["P", "4i", 0.1953, 0, 0.2325], ["S", "2a", 0, 0, 0], ["S", "2c", 0, 0, 0.5], ["S", "4i", 0.2728, 0, 0.9291], ["S", "4i", 0.2797, 0, 0.5719], ["S", "4i", 0.4399, 0, 0.3563], ["S", "4i", 0.4576, 0, 0.1434]], "relaxed_in": "r²SCAN", "starting_structure": "a calculated one from the Alexandria database"}, "values": {"filled_shells": {"Y 4d": {"electrons_per_atom": 2.2, "centre_eV": null, "lower_mark_eV": null, "upper_mark_eV": -0.3}, "P 3p": {"electrons_per_atom": 3.9, "centre_eV": -3.41, "lower_mark_eV": -4.2, "upper_mark_eV": -2.7}, "S 3p": {"electrons_per_atom": 4.6, "centre_eV": -5.45, "lower_mark_eV": -6.5, "upper_mark_eV": -4.6}}, "states_at_the_fermi_level_per_eV_per_atom": 0.45, "mean_states_per_eV_per_atom_in_ranges_from_the_fermi_level": {"−1.5 to 0 eV": 0.38, "−0.3 to 0 eV": 0.43, "0 to 0.3 eV": 0.49, "0 to 1.5 eV": 0.56}, "shares_at_the_fermi_level_percent": {"Y 4d": 82, "S 3p": 6, "P 3p": 1, "the rest": 11}, "states_at_the_fermi_level_per_eV_per_atom_of_its_element": {"Y 4d": 0.68, "P 3p": 0.072, "S 3p": 0.067}}, "ground_state": {"method": "r²SCAN", "program": "our DFT code", "energy_above_hull_meV_per_atom": 54, "magnetic_order": "none"}, "notes_on_the_results": {"notes": ["Part of Y 4d lies far down, among the s bands, which pull its lower mark down to −10.2 eV, and can pull its centre too, which comes out at −3.34 eV, so neither is given as a value.", "Within 1.5 eV of the Fermi level the density of states, per eV and atom and averaged over about 0.1 eV, is highest (0.79) at the upper end of that range. Within 1.5 eV of the Fermi level it is lowest (0.15) at the lower end of that range."]}, "run_times": {"this_property": ["Our DFT code, r²SCAN single point with density of states (26 atoms, 300 k-points, 972-point k-mesh for the density of states): 9.8 min on 16 vCPUs (Intel Xeon)."]}}